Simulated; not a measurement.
{"material": "amorphous SiO₂/largely crystalline HfO₂ with an oxide layer of 50% Sc and 50% Tc", "family": "dipole layers between amorphous silica and largely crystalline hafnia", "design": {"dopant": "Sc", "codopant": "Tc", "share": 50}, "added_cations_1e14_per_cm2": {"Sc": 3.63, "Tc": 3.63}, "method": "Learned potentials made this structure. NEP89 quenched the two films, and PET-MAD relaxed them, and then, with every mass set to 25 u, melted the middle of the stack at 5000 K, held it at 3200 K for 4.5 ps, cooled it to 1400 K in 9 ps and then to 100 K, and relaxed it. r²SCAN at 500 eV (PAW, Γ point, dipole correction) then relaxed it for up to 12 steps, towards 0.12 eV/Å. Atoms tagged 0 stayed where the potentials put them, and those tagged 2 moved as one body. The undoped stacks' and crystalline oxides' values were calculated beforehand in the DFT code, with the same PAW files. A threshold shift is the vacuum step of a blank, which is the same stack with a layer of HfO₂, less this stack's. In trials with Tc alone, no chain of bonds joined the silica to the hafnia in 8 of 11 cells. The shift of such a cell is that of two separate faces with the oxide between them, and not of a bonded gate stack.", "check_against_measurements": "This method missed its check: for six elements, differences between mean shifts were 0.32 V off, where 0.25 was allowed and predicting no change gives 0.44. That supports a large change's direction, and not its size. The other quantities are unchecked. Measured with Sc alone, in other stacks: −0.05 V for a whole film of its oxide, with fixed charge taken out (Adachi et al., ECS Transactions 11(4), 157, 2007). No measured shift was compared for Tc.", "limits": "There is no silicon channel, gate metal or fixed charge, and the layer was put at the interface by hand. The potentials have no explicit long-range electrostatics. PET-MAD's energies favour large dipoles more than r²SCAN's do, so it probably exaggerates differences between layers. The slab's free faces can set its gap. The melt's height is fixed by an assumed volume for each oxide, which the added thickness mostly repeats.", "note": "This is one small glass. Its step scatters from glass to glass by 0.6 to 1.2 V, depending on the layer, so only the mean of many is a prediction. A state's shares are as the DFT code divides it among the atoms, and another division would give other shares.", "zero_of_the_shifts": "The blank only adds HfO₂ to HfO₂, which should shift nothing, yet its vacuum step lies 0.26 ± 0.05 V from that of the stack with no layer, for an unknown cause. So the zero of these shifts is unsure by about that much, and those from the blank were mostly more negative than the measured ones. This layer's mean shift is negative from the blank and positive from the stack with no layer, so the calculation doesn't show which way it moves a threshold.", "threshold_shift_of_all_cells_V": {"mean": -0.241, "standard_error": 0.084, "cells": 105, "mean_from_the_stack_with_no_layer": 0.039}, "r2SCAN": {"vacuum_step_hafnia_less_silica_eV": -1.589, "slab_gap_eV": 1.601, "highest_filled_state_shares": {"O": 0.95, "Si": 0.0, "Hf": 0.05, "Sc": 0.0, "Tc": 0.0}, "lowest_empty_state_shares": {"O": 0.45, "Si": 0.01, "Hf": 0.0, "Sc": 0.03, "Tc": 0.51}, "threshold_shift_V": 1.041, "largest_force_left_eV_per_angstrom": 0.107, "dopants": {"Sc": {"effective_coordination_number": 4.48, "oxygen_bond_angstrom": 2.031, "share_of_its_oxygens_on_Si": 0.11, "share_of_its_oxygens_on_Hf": 0.56}, "Tc": {"effective_coordination_number": 4.04, "oxygen_bond_angstrom": 1.729, "share_of_its_oxygens_on_Si": 0.12, "share_of_its_oxygens_on_Hf": 0.24}}, "Si_O_Si_bridges": 46, "oxygens_on_one_Si": 4, "O_O_bonds": 0}, "structure_from_the_learned_potentials": {"cell_angstrom": [10.5, 10.5, 31.0], "elements": "O O Si Si O O O O O Si O O O Si Si Si O O Si O Si O O Si O Si O Si O O O O O O O Si Si O Si O Si Si Si O O O Si Si O Si O O O O Si O O Si O O O O O O Si O O O O O Si O Hf O O O O Hf Hf Hf O O O O O Hf O Hf O Hf O O O O Hf Hf O O Hf O O O Hf Hf Hf O O O O Hf O O Hf O O Hf Hf O O O O O O O O Hf O Hf O O O O Hf O O O Hf Hf O Hf O O Hf O O Sc Sc O Tc O O O O O Tc O O Tc O Sc O O O O O Sc O O O O Tc O", "tags": "0101110001010011111010110011101101100000001000010100000110111011010100112212122211112121211122221212111212221122211211221221111211121221222112121111111111111111111111111111", "positions_angstrom": [[4.548, 9.423, 6.463], [9.848, 3.484, 9.525], [1.286, 8.733, 9.072], [0.608, 2.543, 9.941], [8.83, 9.578, 16.592], [3.592, 0.813, 10.84], [8.358, 1.677, 8.633], [8.595, 7.397, 7.927], [8.01, 4.345, 7.738], [4.508, 6.483, 10.45], [7.079, 8.586, 5.974], [0.376, 1.478, 11.126], [4.397, 6.359, 8.85], [4.321, 5.8, 7.354], [5.617, 8.598, 12.185], [3.442, 0.3, 12.384], [8.854, 8.608, 10.168], [7.7, 5.33, 12.647], [9.099, 5.894, 12.07], [0.946, 1.65, 8.615], [9.368, 7.275, 9.386], [2.76, 8.645, 8.385], [5.94, 1.387, 9.873], [2.717, 2.823, 13.806], [8.089, 6.135, 5.747], [7.242, 4.876, 6.394], [7.108, 9.249, 11.979], [4.396, 1.915, 9.952], [3.619, 1.568, 13.371], [6.336, 0.711, 5.491], [4.846, 8.03, 10.842], [3.094, 5.818, 10.926], [6.229, 2.314, 7.531], [5.863, 7.333, 13.172], [2.935, 4.055, 12.786], [0.662, 1.818, 7.004], [0.393, 9.435, 6.397], [3.767, 2.085, 8.465], [6.037, 2.273, 5.933], [2.039, 2.406, 6.429], [8.977, 3.139, 8.202], [6.831, 1.205, 8.531], [0.653, 10.462, 11.619], [0.237, 0.528, 6.098], [6.647, 10.227, 7.91], [4.456, 2.57, 5.792], [3.451, 2.866, 7.048], [8.673, 8.822, 11.77], [1.895, 8.942, 5.956], [2.997, 4.222, 11.184], [9.952, 2.892, 6.92], [6.951, 3.549, 5.422], [3.434, 4.455, 7.33], [9.718, 8.455, 5.804], [8.378, 7.651, 6.339], [4.287, 3.364, 10.657], [1.743, 3.583, 10.402], [3.227, 8.516, 6.811], [9.737, 9.963, 12.228], [0.22, 3.01, 16.071], [1.898, 10.358, 12.663], [3.613, 6.975, 6.483], [5.46, 4.875, 13.942], [5.625, 5.612, 11.241], [6.135, 9.835, 6.413], [9.062, 6.026, 10.408], [0.512, 7.299, 9.249], [9.132, 7.47, 12.549], [0.296, 9.447, 8.01], [5.799, 5.492, 6.787], [6.147, 5.746, 12.795], [1.241, 9.534, 10.435], [1.476, 0.217, 24.049], [5.31, 8.971, 23.57], [6.512, 7.217, 21.927], [0.107, 0.221, 25.522], [1.192, 7.172, 21.952], [9.313, 1.966, 25.149], [1.475, 7.217, 24.048], [9.313, 8.965, 25.152], [9.26, 7.449, 21.287], [8.603, 1.946, 19.986], [3.376, 2.373, 20.759], [6.838, 8.953, 19.985], [5.356, 7.22, 25.528], [7.645, 7.077, 20.18], [8.167, 0.216, 25.577], [5.058, 5.68, 21.521], [2.588, 1.967, 23.765], [10.397, 5.412, 21.342], [3.615, 5.048, 20.298], [3.317, 10.304, 16.191], [0.108, 7.22, 25.522], [8.167, 3.717, 25.576], [4.06, 8.966, 25.153], [6.724, 7.217, 24.054], [7.343, 6.819, 18.057], [0.06, 5.473, 23.564], [4.642, 6.724, 17.815], [7.836, 1.967, 23.765], [5.276, 8.491, 16.943], [6.499, 0.277, 21.829], [7.597, 3.702, 20.278], [1.475, 3.717, 24.048], [5.206, 8.866, 21.334], [8.167, 7.216, 25.578], [5.356, 0.219, 25.526], [7.836, 5.468, 23.765], [3.458, 6.152, 16.168], [2.499, 0.552, 20.129], [7.838, 8.966, 23.766], [5.356, 3.719, 25.528], [4.06, 5.466, 25.154], [9.042, 3.737, 21.707], [1.033, 3.732, 21.876], [4.06, 1.966, 25.155], [5.122, 1.83, 21.516], [7.725, 3.81, 18.03], [0.061, 8.971, 23.565], [5.31, 5.472, 23.57], [3.865, 7.325, 21.944], [0.107, 3.718, 25.52], [2.915, 3.718, 25.576], [8.855, 5.363, 19.833], [1.012, 5.884, 19.752], [10.289, 2.062, 21.414], [6.204, 3.685, 21.946], [6.725, 0.216, 24.054], [4.019, 0.007, 21.435], [5.782, 2.535, 19.722], [9.889, 5.479, 17.369], [2.915, 0.217, 25.576], [2.539, 7.065, 20.302], [0.06, 1.972, 23.563], [2.589, 8.967, 23.762], [9.333, 0.074, 21.646], [9.312, 5.467, 25.15], [6.724, 3.717, 24.054], [5.309, 1.972, 23.57], [3.93, 3.455, 19.0], [1.298, 0.375, 21.876], [2.914, 7.217, 25.575], [0.125, 8.996, 21.446], [2.588, 5.467, 23.763], [2.212, 4.104, 17.976], [4.468, 4.582, 15.574], [1.603, 5.874, 17.224], [5.01, 4.693, 17.656], [10.153, 9.357, 17.592], [10.24, 4.958, 12.761], [0.624, 5.369, 15.199], [2.763, 7.144, 18.274], [6.408, 5.419, 20.083], [4.044, 9.932, 18.963], [4.564, 10.084, 17.288], [0.428, 7.896, 17.158], [1.717, 9.018, 20.121], [8.19, 5.357, 17.418], [5.751, 0.764, 17.105], [7.928, 0.128, 20.341], [4.586, 9.718, 12.76], [9.538, 9.332, 19.27], [7.641, 5.427, 15.837], [3.105, 3.213, 15.305], [0.832, 1.748, 19.651], [1.312, 2.34, 17.714], [0.722, 0.191, 17.366], [1.057, 2.647, 13.674], [8.834, 3.598, 14.466], [3.106, 1.682, 18.301], [10.474, 3.904, 14.509], [4.76, 7.437, 19.755]]}, "structure_after_r2SCAN": {"cell_angstrom": [10.5, 10.5, 31.0], "elements": "O O Si Si O O O O O Si O O O Si Si Si O O Si O Si O O Si O Si O Si O O O O O O O Si Si O Si O Si Si Si O O O Si Si O Si O O O O Si O O Si O O O O O O Si O O O O O Si O Hf O O O O Hf Hf Hf O O O O O Hf O Hf O Hf O O O O Hf Hf O O Hf O O O Hf Hf Hf O O O O Hf O O Hf O O Hf Hf O O O O O O O O Hf O Hf O O O O Hf O O O Hf Hf O Hf O O Hf O O Sc Sc O Tc O O O O O Tc O O Tc O Sc O O O O O Sc O O O O Tc O", "tags": "0101110001010011111010110011101101100000001000010100000110111011010100112212122211112121211122221212111212221122211211221221111211121221222112121111111111111111111111111111", "positions_angstrom": [[4.548, 9.423, 6.463], [9.846, 3.496, 9.522], [1.286, 8.733, 9.072], [0.631, 2.581, 9.918], [8.735, 10.438, 16.375], [3.567, 0.975, 10.897], [8.358, 1.677, 8.633], [8.595, 7.397, 7.927], [8.01, 4.345, 7.738], [4.466, 6.592, 10.435], [7.079, 8.586, 5.974], [0.445, 1.54, 11.13], [4.397, 6.359, 8.85], [4.321, 5.8, 7.354], [5.588, 8.754, 12.135], [3.412, 0.449, 12.431], [8.88, 8.691, 10.113], [7.64, 5.465, 12.629], [9.013, 6.023, 12.002], [0.946, 1.65, 8.615], [9.366, 7.33, 9.361], [2.76, 8.645, 8.385], [5.932, 1.418, 9.872], [2.628, 3.015, 13.818], [8.089, 6.135, 5.747], [7.242, 4.876, 6.394], [7.081, 9.373, 11.866], [4.406, 1.997, 9.949], [3.494, 1.707, 13.448], [6.336, 0.711, 5.491], [4.783, 8.15, 10.824], [3.053, 5.919, 10.894], [6.229, 2.314, 7.531], [5.851, 7.514, 13.147], [2.903, 4.157, 12.716], [0.662, 1.818, 7.004], [0.393, 9.435, 6.397], [3.767, 2.085, 8.465], [6.037, 2.273, 5.933], [2.039, 2.406, 6.429], [8.977, 3.139, 8.202], [6.831, 1.205, 8.531], [0.673, 10.51, 11.596], [0.237, 0.528, 6.098], [6.647, 10.227, 7.91], [4.456, 2.57, 5.792], [3.451, 2.866, 7.048], [8.649, 8.941, 11.698], [1.895, 8.942, 5.956], [2.994, 4.311, 11.116], [9.952, 2.892, 6.92], [6.951, 3.549, 5.422], [3.434, 4.455, 7.33], [9.718, 8.455, 5.804], [8.378, 7.651, 6.339], [4.308, 3.48, 10.596], [1.761, 3.646, 10.325], [3.227, 8.516, 6.811], [9.732, 10.051, 12.181], [0.006, 3.447, 16.038], [1.895, 10.405, 12.664], [3.613, 6.975, 6.483], [5.393, 5.1, 13.973], [5.572, 5.751, 11.262], [6.135, 9.835, 6.413], [8.974, 6.098, 10.36], [0.512, 7.299, 9.249], [9.063, 7.587, 12.493], [0.296, 9.447, 8.01], [5.799, 5.492, 6.787], [6.101, 5.919, 12.802], [1.25, 9.552, 10.43], [1.293, 1.01, 23.912], [5.128, 9.764, 23.433], [6.361, 7.976, 21.77], [-0.075, 1.014, 25.385], [1.026, 7.974, 21.821], [9.13, 2.76, 25.012], [1.292, 8.01, 23.911], [9.13, 9.758, 25.015], [9.094, 8.252, 21.13], [8.413, 2.736, 19.854], [3.194, 3.136, 20.672], [6.664, 9.731, 19.832], [5.173, 8.013, 25.391], [7.498, 7.865, 20.005], [7.985, 1.01, 25.44], [4.905, 6.45, 21.365], [2.405, 2.76, 23.628], [10.214, 6.189, 21.222], [3.472, 5.838, 20.119], [3.058, 10.863, 15.899], [-0.074, 8.013, 25.385], [7.985, 4.511, 25.439], [3.877, 9.759, 25.016], [6.542, 8.01, 23.917], [7.362, 7.608, 17.868], [-0.122, 6.266, 23.428], [4.414, 7.364, 17.674], [7.653, 2.76, 23.629], [5.07, 9.066, 16.711], [6.336, 1.057, 21.707], [7.42, 4.494, 20.124], [1.293, 4.51, 23.911], [5.057, 9.608, 21.192], [7.984, 8.009, 25.442], [5.173, 1.012, 25.39], [7.654, 6.261, 23.628], [3.293, 6.751, 15.989], [2.314, 1.292, 19.974], [7.656, 9.76, 23.629], [5.174, 4.512, 25.391], [3.877, 6.26, 25.017], [8.846, 4.516, 21.577], [0.849, 4.511, 21.746], [3.878, 2.759, 25.018], [4.95, 2.604, 21.376], [7.548, 4.608, 17.877], [-0.122, 9.765, 23.428], [5.127, 6.265, 23.434], [3.703, 8.087, 21.782], [-0.075, 4.512, 25.383], [2.732, 4.511, 25.439], [8.691, 6.136, 19.7], [0.853, 6.611, 19.676], [10.101, 2.849, 21.285], [6.019, 4.49, 21.792], [6.542, 1.009, 23.918], [3.899, 0.747, 21.143], [5.599, 3.314, 19.591], [9.842, 6.115, 17.262], [2.733, 1.01, 25.44], [2.349, 7.831, 20.146], [-0.122, 2.765, 23.426], [2.406, 9.761, 23.625], [9.168, 0.854, 21.484], [9.129, 6.26, 25.013], [6.541, 4.511, 23.917], [5.126, 2.766, 23.433], [3.736, 4.19, 18.898], [1.146, 1.135, 21.747], [2.732, 8.01, 25.438], [-0.04, 9.778, 21.322], [2.405, 6.261, 23.627], [2.05, 4.834, 17.792], [4.218, 5.064, 15.506], [1.458, 6.554, 16.953], [4.827, 5.348, 17.515], [9.994, 10.103, 17.42], [10.203, 5.118, 12.639], [0.548, 5.717, 15.024], [2.554, 7.808, 18.094], [6.232, 6.227, 19.883], [3.724, 10.614, 18.607], [4.321, 10.663, 16.979], [0.2, 8.612, 16.974], [1.511, 9.783, 19.951], [8.135, 6.108, 17.254], [5.476, 1.367, 16.775], [7.743, 0.914, 20.201], [4.6, 9.891, 12.758], [9.326, 10.086, 19.068], [7.664, 6.162, 15.655], [2.983, 3.546, 15.285], [0.639, 2.505, 19.542], [1.149, 3.051, 17.625], [0.655, 0.866, 17.304], [0.962, 2.887, 13.705], [8.72, 3.996, 14.394], [2.934, 2.424, 18.23], [10.368, 4.226, 14.407], [4.565, 8.244, 19.569]]}, "run_times": ["melt and quench of 2 cells with the learned potential PET-MAD, 64 runs (172 atoms): 2,296 to 7,483 s each on 4 vCPUs (AMD EPYC, Intel Xeon).", "r²SCAN relaxation, 128 runs (172 atoms): 174 to 1,281 s each on 16 vCPUs (AMD EPYC, Intel Xeon).", "HSE06 single point, 4 runs (172 atoms): 741 to 2,002 s each on 16 vCPUs (AMD EPYC, Intel Xeon)."]}